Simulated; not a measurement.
{"formula": "HoOF", "space_group": "R-3m", "property": "elastic stiffness", "method": {"name": "r²SCAN, from the stresses under strains of about 1% with the atoms relaxed, at 0 K", "program": "our DFT code", "known_error": "In our tests of r²SCAN on semiconductors and insulators without moments, the bulk modulus was typically 6% from the measured one (167 crystals), and the shear modulus 4%, mostly too high (57)."}, "notes": ["The constants are the independent ones, in Voigt's notation, with x along a and y in the plane of a and b.", "The first three moduli are a polycrystal's, as Hill's means of Reuss's and Voigt's bounds, and they give the sound speeds and the Debye temperature. The hydrostatic bulk modulus is a single crystal's, in the limit of zero pressure. The minimum conductivity is Cahill's estimate of what vibrations alone would carry in the same solid fully disordered, at high temperature, and isn't the crystal's.", "An elastically stable crystal can still have unstable vibrations.", "With 4f held in the core, any softening from those electrons' order or their response to a strain is left out. In our tests on 19 such crystals of trivalent lanthanides, eight of them elements, the bulk modulus was typically 4% from the measured one.", "The remaining notes are on the crystal's structure and ground state.", "Ho is calculated as trivalent, with its 4f electrons held in the core, so their moment and levels are left out. Its PAW file is pslibrary's, regenerated with an added f projector that was set by agreement with VASP.", "The gap in r²SCAN is usually too narrow, but the 4f levels that are left out, above all Pr's and Tb's, can really lie inside a wide gap, and make the real one narrower still."], "caution": "The crystal's structure or ground state is in some doubt; see the notes after the results.", "structure": {"cell": {"a": 3.765, "c": 18.729}, "sites": [["Ho", "6c", 0, 0, 0.2416], ["O", "6c", 0, 0, 0.1212], ["F", "6c", 0, 0, 0.3695]], "relaxed_in": "r²SCAN", "starting_structure": "a calculated one from the Materials Project"}, "values": {"bulk_modulus_GPa": 157, "shear_modulus_GPa": 74.4, "young_modulus_GPa": 193, "poisson_ratio": 0.3, "elastically_stable": true, "elastic_constants_GPa": {"C11": 261, "C12": 113, "C13": 109, "C33": 231, "C44": 89.0, "C14": 27.7}, "density_g_per_cm3": 8.66, "hydrostatic_bulk_modulus_GPa": 157, "bulk_modulus_bounds_GPa": [157, 157], "shear_modulus_bounds_GPa": [70.3, 78.5], "universal_anisotropy_index": 0.59, "bulk_over_shear_modulus": 2.11, "young_moduli_along_x_y_z_GPa": [176, 176, 167], "linear_compressibilities_along_x_y_z_per_TPa": [1.95, 1.95, 2.5], "longitudinal_sound_speed_km_per_s": 5.44, "transverse_sound_speed_km_per_s": 2.93, "mean_sound_speed_km_per_s": 3.27, "debye_temperature_K": 417, "minimum_lattice_thermal_conductivity_W_per_m_K": 1.2}, "measured": ["Measured on HoOF (phase not stated): density 8.4 g/cm³."], "ground_state": {"method": "r²SCAN", "program": "our DFT code", "energy_above_hull_meV_per_atom": 0, "magnetic_order_without_4f_moments": "none"}, "notes_on_the_results": {"notes": ["The remaining notes are on the crystal's structure and ground state.", "Only estimates put some other structures of this formula higher, so one may still be lower. They rest on stored DFT results in VASP's r²SCAN, shifted by a fit to the scale of our DFT code's r²SCAN. Only the shift depends on structures that a learned potential relaxed."]}, "run_times": {"this_property": ["Our DFT code, r²SCAN relaxation in a fixed cell for the elastic constants, 2 runs (6 atoms, 256 k-points): 15 s (4 steps) and 17 s (5 steps) on 4 vCPUs (Intel Xeon).", "Our DFT code, r²SCAN relaxation in a fixed cell for the elastic constants, 2 runs (6 atoms, 256 k-points): 5 s (4 steps) and 8 s (5 steps) on 16 vCPUs.", "Together these used 5.6 vCPU-minutes."]}}